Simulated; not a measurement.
{"formula": "Ce2YNi2Si2", "space_group": "R-3m", "property": "electric field gradients and quadrupole couplings", "method": {"name": "r²SCAN", "program": "our DFT code", "known_error": "In our tests on 74 crystals, none a known magnet or with a U, 83 quadrupole couplings lay typically 10% from the measured ones, but small ones can be far off, and in four salts with nearly degenerate d orbitals Fe's Mössbauer splittings were mostly 1.6 to 3 times too large."}, "notes": ["The gradients are for atoms at rest. Vzz is the tensor's principal value of largest size. A coupling is the size of eQVzz/h, for the isotope's tabulated quadrupole moment Q (Stone, IAEA, INDC(NDS)-0833, 2021).", "Spin–orbit coupling is left out, which can move the gradients at and beside Ce. In our tests it moved some heavy elements' by next to nothing, and Bi's in Bi₂Se₃ by over half.", "The gradient at Ni is less sure than the known error says. In our repeats of gradients over 0.3 × 10²¹ V/m² that passed our other checks, our DFT code's and VASP's sizes differed by over a quarter at 17 of 48 sites of Ni and 12 of 44 of Ir, against 4% of all others.", "The gradients are those of the magnetic state, whose order, uneven filling of the orbitals or slight distortion can give a site a gradient or an asymmetry that the structure's symmetry forbids. Where it makes a site's atoms differ, the largest is given. An NQR line leaves out the hyperfine field of that order, which would split it.", "The remaining notes are on the crystal's structure and ground state.", "r²SCAN leaves the 4f electron of trivalent Ce at the Fermi level, which can make an insulator a metal. A partly filled 4f shell has several states in r²SCAN, and a calculation can end in one that is up to 0.1 eV per atom above the lowest."], "caution": "Some of these results are doubtful; see the notes after them.", "values": {"sites": {"Ce": {"Vzz_1e21_V_per_m2": null}, "Y": {"Vzz_1e21_V_per_m2": -3.41, "asymmetry": 0.0}, "Ni": {"Vzz_1e21_V_per_m2": 4.56, "asymmetry": 0.0, "Vzz_axis": "along c", "isotope": "61Ni", "quadrupole_coupling_size_MHz": 17.9, "highest_NQR_line_MHz": 8.93}, "Si": {"Vzz_1e21_V_per_m2": 2.59, "asymmetry": 0.0}}}, "structure": {"cell": {"a": 4.098, "c": 26.926}, "sites": [["Ce", "6c", 0, 0, 0.1366], ["Y", "3a", 0, 0, 0], ["Ni", "6c", 0, 0, 0.406], ["Si", "6c", 0, 0, 0.2626]], "relaxed_in": "r²SCAN", "starting_structure": "a calculated one from the Alexandria database"}, "ground_state": {"method": "r²SCAN", "program": "our DFT code", "energy_above_hull_meV_per_atom": 29, "magnetic_order": "ferromagnetic"}, "notes_on_the_results": {"notes": ["In 10²¹ V/m², Vzz comes out as −3.36 (asymmetry 0.00) at Ce. That isn't given as a value, since the f shell may be partly filled, and this calculation can't be relied on for which of its orbitals are filled.", "By Löwdin's projections, Ni's d orbitals hold 8.85 electrons, and dxy + dx²−y² − (dxz + dyz)/2 − dz² is −0.10, with z along the axis of Vzz. These counts move charge from anions to cations, so they compare only between sites with like neighbours, and to about 0.03 electron. A positive imbalance makes Vzz more positive, but uneven p orbitals, which aren't counted, often outweigh it.", "At Y and Si, a coarser mesh of k-points may change the gradient by up to a quarter, or by 0.04 × 10²¹ V/m² where it is small.", "The remaining notes are on the crystal's structure and ground state.", "DFT often gives a metal weak moments that the real one lacks, so this one's may not be real."]}, "run_times": {"this_property": ["Our DFT code, r²SCAN single point with electric field gradients, 2 runs (7 atoms, spin-polarised): 73 s (1,728 k-points) and 94 s (3,267 k-points) on 16 vCPUs (Intel Xeon).", "Our DFT code, r²SCAN single point (7 atoms, 722 k-points, spin-polarised): 40 s on 4 vCPUs (AMD EPYC).", "Together these used 47 vCPU-minutes."]}}